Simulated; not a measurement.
{"formula": "CaGeF6", "space_group": "Fm-3m", "property": "Seebeck coefficient against doping and temperature", "of": {"carriers": "holes"}, "method": {"name": "Boltzmann equation at a constant relaxation time, on r²SCAN's bands with spin–orbit coupling", "program": "The DFT code and BoltzTraP2 26.3.1", "known_error": "In our only tests with gaps over 1 eV in r²SCAN, on three oxides and TiCoSb, whose gaps reach 2.2 eV, it fell short of all 14 measured coefficients, typically by a third."}, "notes": ["BoltzTraP2 interpolated the bands from 32 k-points that symmetry leaves distinct, and misses further points near the edges by about 1 meV.", "Each mass is that of one parabolic band with as many holes and the same conductivity or Seebeck coefficient.", "While one sign of carrier conducts, the coefficient depends on how the relaxation time changes with energy, and not on its length. The second set of values has scattering in proportion to the density of states, which in doped crystals missed measurements by more, nearly always falling short, and sometimes had the wrong sign.", "Doping only moves the Fermi level in the static crystal's bands, which is crude at 10²¹ per cm³. Phonon drag and polarons are left out, and whether the crystal can be so doped or so heated isn't calculated.", "The remaining notes are on the crystal's structure and ground state.", "The gap of a halide in r²SCAN is typically 25 to 35% too narrow, by our tests."], "caution": "Some of these results are doubtful; see the notes after them.", "structure": {"cell": {"a": 8.081}, "sites": [["Ca", "4a", 0, 0, 0], ["Ge", "4b", 0.5, 0.5, 0.5], ["F", "24e", 0.2776, 0, 0]], "relaxed_in": "r²SCAN", "starting_structure": "a calculated one from the Open Quantum Materials Database"}, "values": {"net_doping_per_cm3": [1e+18, 1e+19, 1e+20, 1e+21], "seebeck_coefficient_microvolt_per_K": {"300 K": [840, 642, 444, 245], "600 K": [887, 688, 490, 291], "900 K": [911, 713, 514, 316]}, "seebeck_coefficient_with_scattering_by_density_of_states_microvolt_per_K": {"300 K": [818, 620, 422, 227], "600 K": [878, 680, 481, 283], "900 K": [915, 716, 518, 320]}, "conductivity_over_relaxation_time_1e18_per_ohm_m_s": {"300 K": [0.0045, 0.045, 0.45, 4.5], "600 K": [0.0036, 0.036, 0.35, 3.5], "900 K": [0.0029, 0.029, 0.29, 2.8]}, "fermi_level_below_the_valence_band_top_eV": {"300 K": [-0.19, -0.13, -0.07, -0.01], "600 K": [-0.44, -0.32, -0.2, -0.08], "900 K": [-0.7, -0.52, -0.34, -0.16]}, "conductivity_mass_in_electron_masses": {"300 K": [6.2, 6.2, 6.2, 6.3], "600 K": [7.9, 7.9, 7.9, 8.1], "900 K": [9.9, 9.9, 9.9, 10]}, "seebeck_mass_in_electron_masses": {"300 K": [15, 15, 15, 14], "600 K": [10, 10, 10, 10], "900 K": [8.5, 8.5, 8.5, 8.3]}, "highest_power_factor_over_relaxation_time_1e10_W_per_m_K2_s": {"300 K": 27, "600 K": 29, "900 K": 28}, "doping_at_that_power_factor_per_cm3": {"300 K": 1e+21, "600 K": 1e+21, "900 K": 1e+21}, "seebeck_coefficient_at_that_power_factor_microvolt_per_K": {"300 K": 245, "600 K": 291, "900 K": 316}, "gap_of_these_bands_eV": 7.36}, "ground_state": {"method": "r²SCAN", "program": "dft", "energy_above_hull_meV_per_atom": 7, "magnetic_order": "none"}, "notes_on_the_results": {"notes": ["The holes are so heavy that they may hop rather than move in bands, which the calculation assumes.", "The bands have a gap of 7.36 eV, against a gap of 7.37 eV without spin–orbit coupling.", "Within 0.3 eV of their top, the valence bands have maxima at Γ (one valley, shared by 2 bands) and at Γ (one valley, 0.03 eV lower).", "The highest power factor is sought among the dopings of 10¹⁷ to 10²¹ per cm³ that give the coefficient the carriers' own sign, and leave the Fermi level within 0.5 eV of the gap. At 300, 600 and 900 K it is still rising at one of those limits.", "The remaining notes are on the crystal's structure and ground state.", "The crystal lies 7 meV per atom above another structure of this formula, one built by analogy with a form of CaSnF₆, in space group R-3."]}, "run_times": {"this_property": ["r²SCAN+SOC single point with band energies, 2 runs (8 atoms, 4×4×4 k-mesh): 5 s (bands at 2 k-points) and 10 s (bands at 20 k-points) on 4 vCPUs (AMD EPYC).", "r²SCAN+SOC single point with band energies (8 atoms, 4×4×4 k-mesh, bands at 38 k-points): 12 s on 16 vCPUs (Intel Xeon).", "BoltzTraP2, band interpolation and Boltzmann transport (8 atoms, 10 bands, 32 irreducible k-points): 7 s on 4 vCPUs (AMD EPYC).", "BoltzTraP2, band interpolation and search for valleys (8 atoms, 10 bands, 32 irreducible k-points): 3 s on 4 vCPUs (AMD EPYC).", "Together these used 4.9 vCPU-minutes."]}}